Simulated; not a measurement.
{"formula": "Ga4Bi", "space_group": "Imma", "property": "optical response and colour of a metal", "method": {"name": "r²SCAN", "program": "dft", "known_error": "In our tests on 21 metals, its reflectance near 633 nm missed the measured one by 4 percentage points in the median, but by 19 to 28 in copper, TiN and AuAl₂, and in an earlier test by 38 in VN."}, "notes": ["The spectrum is that of independent particles, without local fields or spin–orbit coupling. The free electrons' damping isn't calculated, but taken as 0.1 eV. The transitions between bands are smeared by 0.1 eV, and their lifetimes, which would smooth peaks and dips, are left out.", "A reflectance is a flat surface's at normal incidence, and the colour is that of its mirror reflection in daylight. They and ε are means over polarisations. The film is free-standing and has that mean ε, and the sunlight is AM1.5G. The sphere is far smaller than the wavelength, and a value for a range is a mean over photon energy.", "The lowest plasmon is taken as the first energy at which ε₁ rises through zero with an ε₂ under 2, or under 5 if that zero is sharp. The strongest peak of energy loss can lie far higher. Over 8 eV ε₁ often grazes zero, so the plasmon can be many eV wide, and another zero could have counted. Its energy hasn't been tested against measurement."], "structure": {"cell": {"a": 3.768, "b": 7.859, "c": 14.29}, "sites": [["Ga", "4a", 0, 0, 0], ["Ga", "4e", 0, 0.25, 0.4268], ["Ga", "8h", 0, 0.0704, 0.1824], ["Bi", "4e", 0, 0.25, 0.628]], "relaxed_in": "r²SCAN", "starting_structure": "a calculated one from the Alexandria database"}, "values": {"unscreened_plasma_energy_of_free_electrons_eV": 7.31, "least_unscreened_plasma_energy_over_polarisations_eV": 5.72, "polarisation_of_plasmon_and_onset": "along a", "lowest_plasmon_eV": 13.78, "interband_onset_eV": null, "reflectance_percent": {"450 nm": 85, "550 nm": 84, "633 nm": 84, "650 nm": 84}, "permittivity_at_633_nm": {"ε1": -45, "ε2": 37}, "interband_ε2": {"0.5 eV": 156, "0.75 eV": 127, "1 eV": 96, "1.25 eV": 78, "1.5 eV": 70, "2 eV": 35, "3 eV": 10, "5 eV": 2.3}, "plasmonic_quality_−ε1/ε2_at_633_nm": 1.2, "colour_CIELAB": {"L*": 94, "a*": 0, "b*": -1, "C*": 1}, "sunlight_absorbed_by_an_opaque_piece_percent": 16, "daylight_through_a_10_nm_film_percent": 8, "width_of_hyperbolic_range_eV": 0.0, "absorption_of_a_small_sphere_in_water_um2_per_um3": {"400 to 700 nm": 4.3, "700 to 1350 nm": 1.4}, "mean_interband_ε2_from_800_to_2500_nm": 102}, "ground_state": {"method": "r²SCAN", "program": "dft", "energy_above_hull_meV_per_atom": 162, "magnetic_order": "none"}, "notes_on_the_results": {"notes": ["The free electrons' plasma energy is 7.31 eV (8.5 along a, 7.4 along b and 5.7 along c). The plasmon is given for light polarised along a, where the crystal conducts best. With the transitions between bands, the lowest plasmon lies at 13.78 eV, where that polarisation's ε₁ rises through zero and ε₂, with the free electrons' part, is 0.30.", "For light polarised along a, the ε₂ of the transitions between bands is already over 1 at 0.3 eV, the lowest energy that is looked at, so no onset is given. A clear window, in which it stays under 1 just above the plasmon, is looked for only where the plasmon lies under 5 eV.", "The absorption of a small sphere of it in water has no strong, clear peak between 0.5 and 5 eV, but rises to 51 μm² per μm³ by 5 eV. The sphere's plasmon needs ε₁ near −3.5 and a small ε₂."]}, "run_times": {"this_property": ["r²SCAN single point with independent-particle optics (10 atoms, 288 k-points, 144-point k-mesh for the optics, 131 bands, k·p interpolation between the k-points): 2.6 min on 4 vCPUs (Intel Xeon)."]}}